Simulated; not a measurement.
{"formula": "MgZnSe2", "space_group": "P3m1", "property": "point defect", "of": {"defect": "Zn on Mg's site"}, "method": {"name": "HSE06 supercell at one k-point, with the atoms held where r²SCAN+rVV10 left them after a search in PBEsol, and corrected for its size", "program": "VASP 6.6.1, with our DFT code for the band gap and the permittivities, and pydefect 0.10.1 for the correction"}, "notes": ["Charges from +2 to −2 were calculated, in a supercell of 48 atoms whose images lie 10.6 Å apart. There, at one mean-value k-point, away from Γ, VASP relaxed 16 defect structures with PBEsol, and then, with r²SCAN+rVV10, the best at each charge that the defect held. A relaxation stops, often at its first step in the second functional, once it is predicted to gain under 4 meV more in the first or 8 meV in the second, and that gain is counted. One that runs out of steps may have up to 50 meV left. The size correction (after Kumagai and Oba) uses a static permittivity of 8.0 to 8.1 by axis.", "VASP then ran HSE06 on one of the defect's structures and on the perfect cell, with the atoms held. Those are the states that were stable in r²SCAN or might become so, and the hybrid hasn't tested any other charge. The valence-band top is the perfect cell's highest level, moved by r²SCAN's step from its k-point to the true top, and the gap of 2.8 eV is HSE06's by our DFT code.", "An electron that might trap itself beside it wasn't sought. Only the nearest neighbours are listed, so longer bonds may be left out.", "The remaining notes are on the crystal's structure and ground state.", "The gap in r²SCAN+rVV10 is typically 20 to 30% too narrow, by our tests."], "caution": "Some of these results are doubtful; see the notes after them.", "structure": {"cell": {"a": 4.086, "c": 6.706}, "sites": [["Mg", "1a", 0, 0, 0], ["Zn", "1b", "1/3", "2/3", 0.4989], ["Se", "1a", 0, 0, 0.6157], ["Se", "1b", "1/3", "2/3", 0.1341]], "relaxed_in": "r²SCAN+rVV10", "starting_structure": "a calculated one from the Open Quantum Materials Database"}, "values": {"host_band_gap_eV": 2.77, "stable_charges": [0], "transition_levels": []}, "ground_state": {"method": "r²SCAN+rVV10", "program": "our DFT code", "energy_above_hull_meV_per_atom": 33, "magnetic_order": "none"}, "notes_on_the_results": {"notes": ["The defect is neutral at every Fermi level, with no level found in the gap. No positive state was found to be stable in the gap. No negative state was found to be stable in the gap.", "Counting from the valence-band top, the study from r²SCAN+rVV10's energies, in the same gap, has no level in the gap.", "At a charge of 0, it has 4 Se at 2.43 to 2.47 Å, where Mg had 4 Se at 2.52 to 2.58 Å.", "HSE06 often makes so wide a gap too narrow, by a few tenths of an eV or, in the widest, by over 2 eV, so levels may lie further from one edge or both than is given, and one just inside the true gap may be missed.", "The remaining notes are on the crystal's structure and ground state.", "Another structure of this formula, one from Alexandria in space group Pna2_1, lies 9 meV per atom below the crystal."], "on_the_method": {"known_error": "This sort of defect wasn't checked systematically, but donors' levels deeper than 0.1 eV were 0.3 eV from measured ones on average, and anion vacancies' 0.5 eV."}}, "run_times": {"this_property": ["Our DFT code, r²SCAN single point, 2 runs (4 atoms): 5 s (450 k-points) and 6 s (144 k-points) on 4 vCPUs (AMD EPYC).", "Our DFT code, r²SCAN single point with band energies, 2 runs (4 atoms, 144 k-points): 4 s (bands at 4 k-points) and 6 s (bands at 82 k-points) on 4 vCPUs (AMD EPYC).", "Our DFT code, HSE06 single point (4 atoms, 144 k-points): 14 s on 16 vCPUs (AMD EPYC).", "Our DFT code, r²SCAN single point with band energies (4 atoms, 240 k-points, bands at 4 k-points): 7 s on 4 vCPUs (AMD EPYC).", "Our DFT code, r²SCAN DFPT Γ-point phonons, permittivity and Born charges with their ground state (4 atoms, 196 k-points, further k-points of its own for the field's response): 58 s on 4 vCPUs (AMD EPYC).", "pydefect, finite-size charge corrections, 16 runs: 2 to 3 s each on 4 vCPUs (AMD EPYC), summing to 38 s.", "Its runs, timed or not, include those on the perfect crystal, and the semilocal search for the defect's structures."]}}